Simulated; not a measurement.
{"formula": "WNi5Rh6", "space_group": "C2/m", "property": "band gap", "method": {"name": "HSE06, without phonons or spin–orbit coupling", "program": "dft", "known_error": "In our tests HSE06 closed several narrow gaps, of up to 0.3 eV, and an optical one of 0.75 eV. A zero can also be false where the real crystal has a lower symmetry."}, "notes": ["The remaining notes are on the crystal's structure and ground state.", "r²SCAN can give a metal moments that are too large, or that the real one lacks, and can choose the wrong order."], "structure": {"cell": {"a": 12.848, "b": 5.334, "c": 4.47, "beta": 92.87}, "sites": [["W", "2a", 0, 0, 0], ["Ni", "2b", 0, 0.5, 0], ["Ni", "4i", 0.1651, 0, 0.6586], ["Ni", "4i", 0.3327, 0, 0.3356], ["Rh", "4h", 0, 0.2546, 0.5], ["Rh", "8j", 0.1667, 0.252, 0.1622]], "relaxed_in": "r²SCAN", "starting_structure": "a calculated one from the Alexandria database"}, "values": {"band_gap_eV": 0.0}, "ground_state": {"method": "r²SCAN", "program": "dft", "energy_above_hull_meV_per_atom": 79, "band_gap_eV": 0.0, "band_gap_with_spin_orbit_eV": 0.0, "magnetic_order": "ferromagnetic"}, "notes_on_the_results": {"notes": ["Neither spin has a gap at the Fermi level in HSE06."]}, "run_times": {"this_property": ["HSE06 single point with band energies (12 atoms, 90 k-points, bands at 14 k-points, spin-polarised): 3.1 min on 16 vCPUs (Intel Xeon).", "HSE06 single point (12 atoms, 90 k-points, spin-polarised): 2.7 min on 16 vCPUs (Intel Xeon).", "Together these used 93 vCPU-minutes."]}}